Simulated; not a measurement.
{"formula": "K2LiLuAs2", "space_group": "Ibam", "property": "refractive index and optical absorption", "method": {"name": "r²SCAN+rVV10 by independent particles, moved to HSE06's gap, without excitons, local fields, phonons or spin–orbit coupling", "program": "dft", "known_error": "In our tests on 54 crystals with direct gaps over 1.2 eV, it missed the refractive index measured below the gap by 3% on average, while Abbe numbers were about a quarter too high, and absorption near the edge was often only half the measured."}, "notes": ["The onsets share the error of HSE06's gap. In our tests on 150 semiconductors to which it gave 1 to 4 eV, HSE06 missed the measured gap by 0.3 eV on average, and was up to about 1 eV too narrow in ionic ones.", "Coordinates of k are in the reciprocal axes of the conventional cell.", "The remaining notes are on the crystal's structure and ground state.", "The gap in r²SCAN+rVV10 is typically 20 to 30% too narrow, by our tests."], "caution": "Some of these results are doubtful; see the notes after them.", "values": {"refractive_index_at_long_wavelengths": 2.42, "electronic_permittivity": 5.88, "refractive_index_at_589_nm": 2.73, "refractive_index_at_589_nm_by_polarisation": {"along a": 2.69, "along b": 2.6, "along c": 2.89}, "birefringence_at_long_wavelengths": 0.177, "birefringence_at_589_nm": 0.283, "abbe_number": null, "onset_of_direct_absorption_at_1_per_μm_eV": 2.66, "onset_above_band_gap_eV": 0.68, "onset_of_direct_absorption_at_10_per_μm_eV": 2.82, "direct_absorption_at_589_nm_per_μm": 0.44, "efficiency_of_an_ideal_solar_cell_0.5_μm_thick_by_direct_absorption_percent": 12.1}, "structure": {"cell": {"a": 6.686, "b": 14.92, "c": 6.78}, "sites": [["K", "8j", 0.2075, 0.1803, 0], ["Li", "4a", 0, 0, 0.25], ["Lu", "4b", 0.5, 0, 0.25], ["As", "8j", 0.2425, 0.4053, 0]], "relaxed_in": "r²SCAN+rVV10", "starting_structure": "a guess, made by putting other elements into another crystal's structure, and relaxing or resizing it with learned potentials"}, "ground_state": {"method": "r²SCAN+rVV10", "program": "dft", "energy_above_hull_meV_per_atom": 0, "magnetic_order": "none"}, "notes_on_the_results": {"notes": ["Every transition is moved up by 0.33 eV, which makes the least direct gap 2.01 eV, as in HSE06. The band gap in HSE06 is 1.98 eV, and without phonons nothing is absorbed between the two.", "The transition across r²SCAN+rVV10's least direct gap, at a point near k = (0.51, 0, 0), is weak: its Kane energy 2|p|²/m is 0.15 eV, as a mean over polarisations (0.00 along a, 0.45 along b and 0.00 along c). The first transition at that point whose mean Kane energy is 1 eV or more lies 0.77 eV higher.", "Direct absorption that is under 1 per μm, but can still matter in a thick piece, begins at the least direct gap of 2.01 eV.", "Some polarisation reaches 1 per μm at 2.04 eV, but from 2.40 to 2.58 eV none does, and only at 2.69 eV do they all. By axis, it is first reached at 2.64 eV along a, 2.04 eV along b and 2.69 eV along c. In between, the strongest absorption falls back to 0.98 per μm, at 2.50 eV.", "Up to 9 eV, the mean ε₂, smoothed by 0.1 eV, has peaks of 8.6 at 3.8 eV and 8.6 at 5.1 eV.", "Light of 589 nm lies above the direct gap, so the index there is the real part of a complex one, which we haven't tested and which can change fast with the wavelength. The mean index rises by 0.3434 from 656 to 486 nm, for an Abbe number of 5.0, which doesn't count, since the crystal absorbs at or near those wavelengths.", "Sunlight (AM1.5G) offers 15.1 mA/cm² above the band gap of 1.98 eV, of which a film 500 nm thick on a mirror, with no reflection at its front, absorbs 7.9. With only the radiative loss of a perfect absorber with that gap, a film's efficiency would be 12.1%.", "A weaker band lies below the main absorption, and the onset at 1 per μm may be either's."]}, "run_times": {"this_property": ["HSE06 single point with band energies (12 atoms, 32 k-points, bands at 3 k-points): 25 s on 16 vCPUs (AMD EPYC).", "r²SCAN+rVV10 single point with independent-particle optics (12 atoms, 48 k-points, 147 bands, k·p interpolation between the k-points): 94 s on 4 vCPUs (AMD EPYC).", "r²SCAN+rVV10 single point with independent-particle optics (12 atoms, 48 k-points, 1 k-point for the optics, 33 empty bands): 42 s on 4 vCPUs (AMD EPYC).", "Together these used 16 vCPU-minutes."]}}